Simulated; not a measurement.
{"formula": "AlCr2Se4", "space_group": "Fd-3m", "property": "surface energy and work function", "of": {"face": "(1 1 0)", "terminations": ["Se, with Cr at 0.11 Å beneath it as cut", "AlCrSe2, with Se at 1.77 Å beneath it as cut"]}, "method": {"name": "r²SCAN on a slab", "program": "dft", "known_error": "In our r²SCAN tests on four faces of Fe and Ni, work functions were 0.25 to 1.0 eV too low, and Fe's mean surface energy matched measurement; other magnets' are untested."}, "notes": ["The slab was started in the crystal's magnetic order, and no other was tried at the face.", "The surface stress is rough: in our test on one face of a metal, it went from 0.8 to 1.9 N/m with the mesh and the thickness.", "The moments are sizes, for each element's outermost atoms, however deep those lie. Each is within a sphere whose radius is about 0.4 of its atom's shortest bond, so a change in that bond at the face changes the value by that alone.", "The cut breaks 10.0 Cr–Se (2.58 Å) and 2.5 Al–Se (2.43 Å) bonds per nm², for the two new faces together.", "The slab's two sides differ, so its energy and stress are their means, and any pair of numbers is in the order of the terminations.", "The slab is bare and stoichiometric. A learned potential (PET-OMat) chose its cut and starting positions, from which r²SCAN relaxed it, with its middle held. A reconstruction may have been missed, and no other thickness was tried.", "The remaining notes are on the crystal's structure and ground state.", "Without a U, r²SCAN can turn an insulating sulfide or selenide with moments into a metal, as r²SCAN did GaV₄S₈ in our tests, though most such metals had no gap in HSE06 either.", "r²SCAN can give a metal moments that are too large, or that the real one lacks, and can choose the wrong order."], "caution": "Some of these results are doubtful; see the notes after them.", "values": {"mean_surface_energy_J_per_m2": 0.64, "work_function_eV": [5.01, 4.58], "mean_tensile_surface_stress_averaged_over_directions_N_per_m": 0.4, "outer_atoms_move_out_from_slab_middle_A": [{"Se": 0.04}, {"Se": 0.13, "Al": -0.98, "Cr": -0.18}], "moment_within_spheres_of_topmost_atoms_μB": [{"Cr": 3.27}, {"Cr": 3.51}], "their_moment_within_spheres_in_the_crystal_μB": [{"Cr": 3.28}, {"Cr": 3.28}]}, "structure": {"origin_choice": 2, "cell": {"a": 10.616}, "sites": [["Al", "8a", 0.125, 0.125, 0.125], ["Cr", "16d", 0.5, 0.5, 0.5], ["Se", "32e", 0.257, 0.257, 0.257]], "relaxed_in": "r²SCAN", "starting_structure": "a calculated one from the Alexandria database", "slab": {"atoms": 42, "thickness_A": 11.3, "surface_cell": {"a": 7.51, "b": 10.62, "gamma": 90.0}}}, "ground_state": {"method": "r²SCAN", "program": "dft", "energy_above_hull_meV_per_atom": 32, "magnetic_order": "ferromagnetic"}, "notes_on_the_results": {"notes": ["Relaxing moves Al atoms by up to 1.3 Å, so the values are of a face that has rearranged, and may no longer end as it was cut."]}, "run_times": {"this_property": ["The learned potential PET-OMat, first guess at the structure, which DFT may not use (14 atoms): 9 s on 4 vCPUs (AMD EPYC).", "The learned potential PET-OMat, screening and relaxations of candidate slabs, 4 runs: from 1.8 min (at most 103 atoms, 1 face) to 2.6 min (at most 96 atoms, 7 faces) on 16 vCPUs, summing to 8.0 min.", "r²SCAN relaxation in a fixed cell, 5 runs (spin-polarised, cell with vacuum): from 71 s (28 atoms, 25 k-points, 5 steps) to 4.2 min (56 atoms, 15 k-points, 6 steps) on 16 vCPUs, summing to 11 min.", "r²SCAN single point, 10 runs (spin-polarised): from 43 s (14 atoms, 864 k-points) to 2.9 min (28 atoms, 440 k-points) on 16 vCPUs, summing to 18 min.", "Together these used 10 vCPU-hours.", "These runs were for 5 cuts of its faces together."]}}